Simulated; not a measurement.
{"formula": "La2Pd2Ga", "space_group": "Immm", "property": "orbital make-up of the electronic states", "method": {"name": "r²SCAN, with Löwdin's projections of the states", "program": "our DFT code", "known_error": "In our tests on 61 crystals, our DFT code and VASP agreed within 0.05 eV on a centre and 1 point on a share nine times in ten, but another choice of orbitals often changes a share by 10 to 60% of itself, and typically moves a centre by 0.1 eV, or by 0.3 for an early metal's d and 0.7 for a metal's p."}, "notes": ["Our DFT code projects the states on free atoms' orbitals, made orthogonal by Löwdin's method, and our own script averages over energy, so counts and shares are approximate.", "A shell's centre is the mean energy of the middle 80% of its filled states, over all its element's atoms, and its marks are the means around their 10% and 90% points. Its count includes its share of the bonds, so a formally empty shell has one too.", "Energies are from the Fermi level, and states are counted down to −12 eV, or −17 for La 5d, Ga 4s and Ga 4p. A shell may have gaps between its marks, so its centre is a mean and needn't be a level. Weight in a distant band can pull a mark far out, and the centre too.", "Densities of states are of both spins, and are converged to about 5%, except beside narrow peaks and in dips. Those at the Fermi level are averaged over about 0.1 eV, so beside a steep edge they take in its tail.", "The rest of the states lies in shells that aren't named, such as most elements' outer s, or in no orbital, as between the atoms. Most metals' empty p shells aren't projected on, so their neighbours' counts and shares take in part of that weight.", "The d shell of La is wide enough to take in part of the neighbours' states, so its weight in the filled states and at the Fermi level can be too high.", "The f shell of La is empty in the free atom, so its count is mixed in from other states, and its weight in the filled states and at the Fermi level depends much on the projection."], "caution": "The crystal's structure or ground state is in some doubt; see the notes after the results.", "values": {"filled_shells": {"La 5d": {"electrons_per_atom": 2.1, "centre_eV": -2.18, "lower_mark_eV": -5.1, "upper_mark_eV": -0.3}, "La 4f": {"electrons_per_atom": 0.2, "centre_eV": -1.91, "lower_mark_eV": -4.0, "upper_mark_eV": -0.2}, "Pd 4d": {"electrons_per_atom": 9.2, "centre_eV": -3.39, "lower_mark_eV": -4.2, "upper_mark_eV": -2.3}, "Ga 4s": {"electrons_per_atom": 1.2, "centre_eV": -6.31, "lower_mark_eV": -7.1, "upper_mark_eV": -2.1}, "Ga 4p": {"electrons_per_atom": 2.2, "centre_eV": -1.93, "lower_mark_eV": -4.2, "upper_mark_eV": -0.3}}, "states_at_the_fermi_level_per_eV_per_atom": 0.67, "mean_states_per_eV_per_atom_in_ranges_from_the_fermi_level": {"−1.5 to 0 eV": 0.6, "−0.3 to 0 eV": 0.67, "0 to 0.3 eV": 0.57, "0 to 1.5 eV": 0.86}, "shares_at_the_fermi_level_percent": {"La 5d": 45, "Ga 4p": 25, "Pd 4d": 12, "La 4f": 7, "Ga 4s": 1, "the rest": 10}, "states_at_the_fermi_level_per_eV_per_atom_of_its_element": {"La 5d": 0.75, "La 4f": 0.11, "Pd 4d": 0.2, "Ga 4s": 0.022, "Ga 4p": 0.84}}, "structure": {"cell": {"a": 4.573, "b": 5.764, "c": 8.708}, "sites": [["La", "4i", 0, 0, 0.299], ["Pd", "4g", 0, 0.2576, 0], ["Ga", "2b", 0, 0.5, 0.5]], "relaxed_in": "r²SCAN", "starting_structure": "a calculated one from the Alexandria database"}, "ground_state": {"method": "r²SCAN", "program": "our DFT code", "energy_above_hull_meV_per_atom": 25, "magnetic_order": "none"}, "notes_on_the_results": {"notes": ["Within 1.5 eV of the Fermi level the density of states, per eV and atom and averaged over about 0.1 eV, is highest (1.28) at +1.25 eV. Within 1.5 eV of the Fermi level it is lowest (0.29) at the lower end of that range.", "The remaining notes are on the crystal's structure and ground state.", "Learned potentials relaxed some other structures of this formula and put them higher, and DFT didn't calculate them, so one may still be lower."]}, "run_times": {"this_property": ["Our DFT code, r²SCAN single point with density of states (5 atoms, 10×10×10 k-mesh, 18×18×18 k-mesh for the density of states): 23 s on 16 vCPUs (AMD EPYC)."]}}